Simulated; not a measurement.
{"formula": "Nd2Pt2O7", "space_group": "Fd-3m", "property": "quasiparticle band gap", "method": {"name": "G₀W₀ from r²SCAN, without phonons or spin–orbit coupling, but for the values that name the coupling", "program": "our DFT code", "known_error": "In our tests on nine compounds of Fe, Co, Ni, Ru or Pt without moments, whose gaps are under 3 eV, G₀W₀ from r²SCAN missed the measured gap by 0.25 eV on average, and was usually too wide."}, "notes": ["The 4f electrons of Nd are held in the core, so this is the gap between the other bands, and any 4f level inside it is missed. There is no harder PAW file with that core, so every run has the usual one for Nd.", "Spin–orbit coupling on Pt can narrow the gap by tenths of an eV or more where its p or d states form a band edge, above all a degenerate one.", "Excitons absorb light below this gap: by some tens of meV in a covalent semiconductor, by up to several tenths of an eV in an oxide, and by 1 to 4 eV where molecular ions or separate groups, such as NO₂⁻ or VO₄³⁻, hold them.", "Our DFT code gives the quasiparticle levels, and our own scripts extrapolate them in plane waves and k-points and interpolate them onto a denser mesh of k-points.", "The remaining notes are on the crystal's structure and ground state.", "Nd is calculated as trivalent, with its 4f electrons held in the core, so their moment and levels are left out. Its PAW file is pslibrary's, regenerated with an added f projector that was set by agreement with VASP.", "The ground state's values with spin–orbit coupling are our DFT code's without it, plus the changes that VASP finds in r²SCAN, since our DFT code can't add it with our PAW files that hold 4f electrons in the core."], "values": {"band_gap_eV": 2.63, "gap_type": "indirect", "valence_top_at": "X", "conduction_bottom_at": "Γ", "least_direct_gap_eV": 3.03, "least_direct_gap_at": "Γ", "numerical_error_eV": 0.06, "quasiparticle_weight_at_valence_top": 0.74, "quasiparticle_weight_at_conduction_bottom": 0.77, "gap_between_the_same_states_in_r²SCAN_eV": 1.38, "gap_between_the_same_states_with_bare_exchange_eV": 10.7, "band_gap_with_spin_orbit_eV": 2.56, "least_direct_gap_with_spin_orbit_eV": 2.75}, "structure": {"origin_choice": 2, "cell": {"a": 10.428}, "sites": [["Nd", "16c", 0, 0, 0], ["Pt", "16d", 0.5, 0.5, 0.5], ["O", "8a", 0.125, 0.125, 0.125], ["O", "48f", 0.4161, 0.125, 0.125]], "relaxed_in": "r²SCAN", "starting_structure": "a measured one from the Crystallography Open Database"}, "ground_state": {"method": "r²SCAN", "program": "our DFT code", "energy_above_hull_meV_per_atom": 0, "band_gap_eV": 1.38, "band_gap_with_spin_orbit_eV": 1.31, "magnetic_order_without_4f_moments": "none"}, "notes_on_the_results": {"notes": ["On 64 k-points, with the screening and the empty bands cut off at 100 eV, G₀W₀'s gap is an unconverged 2.42 eV. Extrapolating the mesh, from 16 and 64 points, changes that by 0.00 eV. Extrapolating the basis, by runs with harder PAW files and cutoffs of up to 260 eV on a coarser mesh, and by a remainder that is fitted to higher cutoffs in small cells, changes it by +0.21 eV. The numerical error is about ±0.06 eV, mostly from the basis.", "The gap with spin–orbit coupling is G₀W₀'s, less the 0.07 eV that the coupling takes from the gap in VASP's r²SCAN on this structure. That is only an estimate. The least direct gap with it is estimated in the same way. The coupling can't be added in our DFT code, since our PAW files with 4f electrons in the core are only scalar-relativistic."]}, "run_times": {"this_property": ["Our DFT code, G₀W₀@r²SCAN quasiparticle energies with their ground state, 4 runs (22 atoms): from 17 s (4 k-points, 744 bands, 100 eV screening cutoff) to 61 s (4 k-points, 1,464 bands, 165 eV screening cutoff) on 4 vCPUs (Intel Xeon), summing to 2.5 min.", "Our DFT code, G₀W₀@r²SCAN quasiparticle energies with their ground state, 2 runs (22 atoms): 27 s (4×4×4 k-mesh, 744 bands, 100 eV screening cutoff) and 78 s (4 k-points, 2,798 bands, 260 eV screening cutoff) on 16 vCPUs.", "Our DFT code, r²SCAN single point with band energies (22 atoms, 3×3×3 k-mesh, bands at 4 k-points): 10 s on 4 vCPUs (Intel Xeon).", "Together these used 39 vCPU-minutes."]}}